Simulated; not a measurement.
{"formula": "SrMgF4", "space_group": "P2_1", "property": "relaxed structure and ground state", "method": {"name": "PBE", "program": "dft", "in_general": "The crystal is relaxed with density functional theory in a plane-wave PAW code, using PBE, a GGA functional, with spin. DFT starts from a learned potential's guess (PET-MAD or PET-OMat) where that lies near the starting structure, and from the starting structure too where the guess goes far. A few collinear magnetic orders are tried wherever a moment survives, and the relaxation keeps the starting symmetry unless such an order lowers it. All this is at 0 K, for perfectly ordered crystals, without zero-point energy, spin–orbit coupling, a Hubbard U or long-range dispersion forces."}, "values": {"volume_Å3_per_atom": 13.87, "density_g_per_cm3": 3.75, "formation_energy_eV_per_atom": -3.703, "band_gap_eV": 6.71, "least_direct_gap_eV": 6.71, "magnetic_order": "none"}, "structure": {"cell": {"a": 7.666, "b": 17.081, "c": 7.891, "beta": 104.84}, "sites": [["Sr", "2a", 0.1572, 0, 0.1624], ["Sr", "2a", 0.1424, 0.6698, 0.6598], ["Sr", "2a", 0.1661, 0.3351, 0.6657], ["Sr", "2a", 0.1857, 0.6819, 0.1684], ["Sr", "2a", 0.204, 0.0166, 0.6806], ["Sr", "2a", 0.2256, 0.3545, 0.1815], ["Mg", "2a", 0.3281, 0.8595, 0.4569], ["Mg", "2a", 0.3308, 0.857, 0.9566], ["Mg", "2a", 0.3322, 0.1927, 0.9597], ["Mg", "2a", 0.3401, 0.1927, 0.457], ["Mg", "2a", 0.3401, 0.5247, 0.4627], ["Mg", "2a", 0.3425, 0.5255, 0.9592], ["F", "2a", 0.092, 0.9197, 0.8742], ["F", "2a", 0.0982, 0.5851, 0.3849], ["F", "2a", 0.0999, 0.9241, 0.4258], ["F", "2a", 0.0991, 0.2579, 0.9258], ["F", "2a", 0.1147, 0.2604, 0.3765], ["F", "2a", 0.1105, 0.5892, 0.917], ["F", "2a", 0.1634, 0.7649, 0.4301], ["F", "2a", 0.1711, 0.0999, 0.4026], ["F", "2a", 0.1717, 0.4335, 0.9021], ["F", "2a", 0.1845, 0.0964, 0.9386], ["F", "2a", 0.2112, 0.4261, 0.4474], ["F", "2a", 0.2116, 0.7562, 0.9084], ["F", "2a", 0.2763, 0.1927, 0.6926], ["F", "2a", 0.2788, 0.8584, 0.1944], ["F", "2a", 0.3309, 0.5489, 0.7088], ["F", "2a", 0.3444, 0.505, 0.2107], ["F", "2a", 0.3762, 0.8722, 0.7177], ["F", "2a", 0.3749, 0.2066, 0.2174], ["F", "2a", 0.4212, 0.9726, 0.4535], ["F", "2a", 0.427, 0.9679, 0.0079], ["F", "2a", 0.4286, 0.3057, 0.9525], ["F", "2a", 0.4367, 0.6337, 0.4438], ["F", "2a", 0.4514, 0.2988, 0.5216], ["F", "2a", 0.4504, 0.6308, 0.0387]], "relaxed_in": "PBE", "starting_structure": "a measured one from the Crystallography Open Database", "before_relaxation": {"space_group": "P2_1", "cell": {"a": 7.493, "b": 16.925, "c": 7.825, "beta": 105.04}, "sites": [["Sr", "2a", 0.1619, 0, 0.1651], ["Sr", "2a", 0.1635, 0.6701, 0.6649], ["Sr", "2a", 0.1692, 0.3342, 0.6655], ["Sr", "2a", 0.1836, 0.6773, 0.1689], ["Sr", "2a", 0.2084, 0.0159, 0.6802], ["Sr", "2a", 0.2217, 0.3509, 0.1805], ["Mg", "2a", 0.329, 0.8571, 0.4579], ["Mg", "2a", 0.3296, 0.8553, 0.9568], ["Mg", "2a", 0.3317, 0.1908, 0.9597], ["Mg", "2a", 0.3367, 0.1904, 0.4568], ["Mg", "2a", 0.3366, 0.5228, 0.4621], ["Mg", "2a", 0.3408, 0.523, 0.9577], ["F", "2a", 0.0934, 0.9186, 0.8749], ["F", "2a", 0.0952, 0.5835, 0.3906], ["F", "2a", 0.0993, 0.922, 0.4246], ["F", "2a", 0.1006, 0.2561, 0.9221], ["F", "2a", 0.1079, 0.2565, 0.3804], ["F", "2a", 0.1103, 0.5874, 0.9095], ["F", "2a", 0.1631, 0.7637, 0.4274], ["F", "2a", 0.1717, 0.0972, 0.4035], ["F", "2a", 0.1715, 0.4314, 0.9036], ["F", "2a", 0.1778, 0.0958, 0.9344], ["F", "2a", 0.2035, 0.4248, 0.4416], ["F", "2a", 0.2036, 0.7564, 0.9114], ["F", "2a", 0.2838, 0.1893, 0.6962], ["F", "2a", 0.2872, 0.8586, 0.1963], ["F", "2a", 0.3337, 0.5418, 0.7102], ["F", "2a", 0.3437, 0.5101, 0.2099], ["F", "2a", 0.3753, 0.867, 0.719], ["F", "2a", 0.3776, 0.2042, 0.2174], ["F", "2a", 0.4252, 0.97, 0.4613], ["F", "2a", 0.4286, 0.966, 0.0008], ["F", "2a", 0.4302, 0.3029, 0.9537], ["F", "2a", 0.4351, 0.6329, 0.4534], ["F", "2a", 0.4467, 0.297, 0.5192], ["F", "2a", 0.4481, 0.6293, 0.0251]]}}, "measured": ["Measured at 298 K: a = 7.493 Å, b = 16.925 Å, c = 7.825 Å and β = 105.04° (Ishizawa et al., Acta Crystallographica C, 2001; COD 2012071). The relaxed volume is 4.2% larger. In the measured cell, the relaxed fractional coordinates put every atom within 0.16 Å of its measured place."], "notes_on_the_results": {"notes": ["Relaxed SrMgF₄: space group P2_1, 72 atoms in the primitive cell, 13.87 Å³ per atom, 3.75 g/cm³", "Neighbours: Sr1 and Sr3 have 9 F at 2.41 to 2.78 Å. Sr2 has 7 F at 2.40 to 2.62 Å [1 more F at 3.22 Å]. Sr4 has 9 F (7 at 2.46 to 2.64 and 2 at 3.09 to 3.11 Å) [1 more F at 3.24 Å]. Sr5 has 11 F at 2.49 to 3.45 Å [1 more F at 3.57 Å]. Sr6 has 10 F at 2.46 to 2.97 Å. Mg1, Mg2, Mg3, Mg4, Mg5 and Mg6 have 6 F at 1.94 to 2.08 Å [MgF₆ octahedron, angles 77 to 102°]. F1, F2, F3, F4, F5, F6, F7, F8 and F9 have 1 Mg at 2.02 to 2.08 Å and 3 Sr at 2.46 to 2.72 Å. F10 has 1 Mg at 1.98 Å and 3 Sr (1 at 2.46, 1 at 2.49 and 1 at 3.11 Å). F11 and F12 have 1 Mg at 1.94 Å and 2 Sr at 2.40 to 2.46 Å. F13 and F14 have 2 Mg at 2.01 to 2.04 Å (155 to 159° apart) and 2 Sr (1 at 2.57 to 2.58 and 1 at 3.06 to 3.09 Å). F15, F18, F22 and F24 have 2 Mg at 1.97 to 2.02 Å (138 to 158° apart) and 1 Sr at 2.49 to 2.76 Å. F16 has 2 Mg at 2.01 and 2.03 Å (160° apart) and 3 Sr (1 at 2.72, 1 at 3.24 and 1 at 3.35 Å). F17, F19, F20, F21 and F23 have 2 Mg at 1.95 to 2.07 Å (134 to 156° apart) and 2 Sr at 2.66 to 2.97 Å. The shortest Sr–Mg distance is 3.36 Å, Mg–Mg 3.72 Å and Sr–Sr 3.92 Å.", "Formation energy: −3.703 eV per atom, from fcc Sr (space group Fm-3m), hcp Mg (space group P6_3/mmc) and F₂ molecules.", "Magnetism: no moments survive from a start with parallel spins.", "Band gap (PBE): 6.71 eV, direct, at Γ."]}, "run_times": {"this_calculation": ["The learned potential PET-MAD, first guess at the structure, which DFT may not use (72 atoms): 14 s on 4 vCPUs (Intel Xeon).", "PBE single point, 2 runs (72 atoms): 39 s (12 k-points, spin-polarised) and 50 s (48 k-points) on 16 vCPUs (AMD EPYC).", "PBE relaxation (72 atoms, 12 k-points, 6 steps): 57 s on 16 vCPUs (AMD EPYC).", "PBE single point with band energies, 2 runs (72 atoms, 12 k-points): 46 s (bands at 5 k-points) and 97 s (bands at 42 k-points) on 16 vCPUs (Intel Xeon).", "Together these used 78 vCPU-minutes."]}}